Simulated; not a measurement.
{"property": "XPS core-level shifts at a defect", "host": "monoclinic ZrO₂", "formula": "ZrO2", "space_group": "P2_1/c", "defect": "As on a site of Zr", "symbol": "As_Zr(+1)", "charge": 1, "series": ["Core-level shifts of the host's atoms around a guest on a site of Zr in monoclinic ZrO₂"], "method": "Every value is calculated by DFT, and not measured, in the plane-wave PAW program VASP 6.6.1. The cell has 144 sites, on a lattice from r²SCAN in our DFT code, with one mean-value k-point, a cutoff of 410 eV and the PAW files As_GW, O and Zr_sv. The start is the lowest state of this charge in an earlier search of many sites, shapes and spins, in r²SCAN and HSE06. Its relaxation is in the meta-GGA r²SCAN, as a closed shell. That state's bonds, charges and core levels are used to choose at most three atoms, within 5.5 Å of the defect. On that structure, r²SCAN, the screened hybrid HSE06 and the GGA PBEsol give each one's binding energy as the difference of two total energies (ΔSCF), without and with a whole core hole. Its electron leaves the cell, the valence electrons relax, and the atoms and the other core electrons are held. The hole has no spin, and there is no spin–orbit coupling. Such an energy holds a constant of the PAW file, so only its shift is given, from a reference in the same supercell. Our own code aligns each cell with the perfect one by its far atoms' core levels, and takes out the potential of a charged defect's images, as Kumagai and Oba's point charges (Phys. Rev. B 89, 195205) in the crystal's calculated static permittivity. Bader charges are from critic2, with the smooth valence density summed in the whole density's basins, so they can differ from all-electron ones. The warm-ups start from neutral atoms' density, which in a charged cell draws a harmless warning from VASP's mixer (BRMIX).", "definitions": "A positive shift is to a higher binding energy. It's that between two peaks of one sample, with one Fermi level, in the limit of few defects. A defect that moves the Fermi level also moves all the peaks together, which isn't counted. A charged defect's own potential is counted, with no screening by free carriers or by a nearby defect of the other sign. The initial-state part is from the Kohn–Sham core level in the ground state, and the screening part is the rest, which is negative where the electrons screen the hole better than at the reference. The final state is the one that an SCF with a closed shell reached, and there are no satellites, widths or intensities. Few atoms lie beside a dilute defect, so a shift doesn't show that its peak could be seen. A small v is a vacancy.", "lab_check": "This method missed its lab check, whose mark was a mean miss of 25%. On 36 shifts of a host's atom with one or two known bonds changed, r²SCAN's mean miss was 0.63 eV, or 56% of the measured shifts' mean size (59% in HSE06 and 52% in PBEsol). Of the 34 that were measured at 0.3 eV or more, it gave 33 the right sign and 1 almost no shift, but it gave the smaller shift of Si–H in silicon the wrong sign. All are lines of O, C, Si, Ge or As, so no metal's line was checked, and none was measured at a lone defect in a bulk crystal. They are of the same bond at a surface, at an interface or in a film, where its strain, screening and charge differ. Our shift was too large in 13 of the 14 where our defect was charged (mostly O–H), and too small in 15 of the 22 where it was neutral. On 6 shifts between two forms of a guest, mostly in heavily doped or implanted samples, r²SCAN's mean miss was 2.55 eV (89%), with every sign right. Most of that miss is from two shifts in SiO₂ between forms of opposite charge, which it made about 2.5 times too large.", "known_error": "In our tests in r²SCAN, a cell about twice as large moved 35 shifts at 16 charged defects by a mean 0.02 eV (1.5% of their mean size) and at most 0.08, and 12 shifts at 6 neutral ones by a mean 0.04 eV (6%) and at most 0.15, at a deep defect in silicon. A cutoff of 600 eV with harder PAW files for the light elements moved 20 shifts by a mean 0.01 eV (0.7%). Like atoms' core levels in the perfect cells differ by up to 0.04 eV, and mostly by under 0.01, so a shift of under 0.1 eV means little. Searching 47 defects again, with three times the random moves, found a state that was over 0.1 eV lower at 5 of their 154 stable charges (3%), all in oxides.", "notes": ["As's own line isn't given, as this defect is the reference for As's other forms in this crystal."], "lines": [{"line": "O 1s", "atom": "O4", "which": "the O whose bonds the defect changes most, or one of several such, which is on or near a site of its own, 1.9 Å from the nearest part of the defect", "neighbours_in_r²SCAN": "1 As at 1.87 Å and 2 Zr at 2.11 Å", "Bader_charge_in_r²SCAN_e": -1.25, "against": "the line of O on the same kind of site in the perfect crystal", "shift_eV": {"r²SCAN": 0.85, "HSE06": 0.88, "PBEsol": 0.8}, "shift_from_the_mean_line_of_all_its_sites_eV": {"r²SCAN": 0.63, "HSE06": 0.63, "PBEsol": 0.58}, "agreement_between_methods": "The three methods agree on the sign. They span 0.08 eV, or 9% of their mean size.", "parts_in_r²SCAN_eV": {"initial_state": 0.81, "screening": 0.04}, "alignment_and_images_included_in_r²SCAN_eV": 0.08, "reference_sites_in_r²SCAN": [{"share": 0.5, "neighbours": "4 Zr at 2.15 to 2.27 Å", "Bader_charge_e": -1.36, "shift_from_the_mean_eV": 0.22}, {"is_this_atom's": true, "share": 0.5, "neighbours": "3 Zr at 2.05 to 2.16 Å", "Bader_charge_e": -1.3, "shift_from_the_mean_eV": -0.22}]}, {"line": "O 1s", "atom": "O8", "which": "of the O at and around the defect, the one with the largest negative initial-state shift, which is on or near a site of its own, 3.0 Å from the nearest part of the defect", "neighbours_in_r²SCAN": "3 Zr at 2.05 to 2.11 Å", "Bader_charge_in_r²SCAN_e": -1.28, "against": "the line of O on the same kind of site in the perfect crystal", "shift_eV": {"r²SCAN": -0.5, "HSE06": -0.54, "PBEsol": -0.47}, "shift_from_the_mean_line_of_all_its_sites_eV": {"r²SCAN": -0.28, "HSE06": -0.29, "PBEsol": -0.24}, "agreement_between_methods": "The three methods agree on the sign. They span 0.07 eV, or 14% of their mean size.", "parts_in_r²SCAN_eV": {"initial_state": -0.54, "screening": 0.04}, "alignment_and_images_included_in_r²SCAN_eV": 0.08, "reference_sites_in_r²SCAN": [{"is_this_atom's": true, "share": 0.5, "neighbours": "4 Zr at 2.15 to 2.27 Å", "Bader_charge_e": -1.36, "shift_from_the_mean_eV": 0.22}, {"share": 0.5, "neighbours": "3 Zr at 2.05 to 2.16 Å", "Bader_charge_e": -1.3, "shift_from_the_mean_eV": -0.22}]}, {"line": "Zr 3d", "atom": "Zr17", "which": "of the Zr at and around the defect, the one with the largest initial-state shift, which is on or near a site of its own, 3.9 Å from the nearest part of the defect", "neighbours_in_r²SCAN": "7 O at 2.04 to 2.32 Å", "Bader_charge_in_r²SCAN_e": 2.67, "against": "the line of Zr in the perfect crystal", "shift_eV": {"r²SCAN": 0.44, "HSE06": 0.47, "PBEsol": 0.41}, "agreement_between_methods": "The three methods agree on the sign. They span 0.06 eV, or 14% of their mean size.", "parts_in_r²SCAN_eV": {"initial_state": 0.47, "screening": -0.03}, "alignment_and_images_included_in_r²SCAN_eV": 0.07, "reference_sites_in_r²SCAN": [{"neighbours": "7 O at 2.05 to 2.27 Å", "Bader_charge_e": 2.66}]}], "structure_in_r²SCAN": {"shape": "One As lies on a 7-fold site of Zr, with 6 O at 1.81 to 2.07 Å.", "largest_force_eV_per_Å": 0.03, "triplet_above_the_closed_shell_at_this_structure_and_k_point_eV": 3.62, "nearest_and_most_shifted_atoms": {"columns": "atom, x, y and z (Å from the defect's middle), Bader charge (e), and initial-state shift (eV; O 1s and Zr 3d) from its own site in the perfect crystal, or for one of the defect's own atoms from its reference", "rows": ["As1 0.000 0.000 0.000 +2.67 –", "O2 1.485 1.026 0.120 -1.24 +0.80", "O3 0.852 -1.342 -0.890 -1.26 +0.73", "O4 0.624 -0.674 1.624 -1.25 +0.81", "O5 -0.755 0.994 -1.390 -1.25 +0.72", "O6 -1.494 -1.052 0.552 -1.27 +0.66", "O7 -1.096 1.419 1.029 -1.29 +0.43", "O8 -1.476 -1.401 -2.137 -1.28 -0.54", "Zr9 2.410 0.376 2.037 +2.66 +0.16", "Zr10 -0.527 -2.273 2.384 +2.67 +0.31", "Zr11 -2.322 2.466 -0.609 +2.66 +0.21", "Zr12 -2.790 0.372 1.998 +2.65 +0.18", "O13 1.178 1.836 2.757 -1.29 +0.12", "Zr14 -2.341 -2.673 -0.693 +2.68 +0.03", "Zr15 0.250 -2.214 -2.877 +2.66 -0.04", "O16 3.431 -1.177 0.764 -1.36 +0.21", "Zr17 2.744 -2.649 -0.609 +2.67 +0.47"]}, "primitive_cell_Å": ["5.1534 0.0000 -0.0098", "0.0000 5.2249 0.0000", "-0.8617 0.0000 5.2606"], "supercell_matrix": [[-1, -2, -1], [1, -2, 1], [-2, 1, 1]], "nearest_image_Å": 12.5}, "run_times": ["r²SCAN relaxation in VASP, with core levels and a triplet's single point (144 atoms): 979 s on 16 vCPUs (AMD EPYC).", "r²SCAN relaxation of the perfect cell in VASP, with core levels and Bader charges (144 atoms): 405 s on 16 vCPUs (AMD EPYC).", "r²SCAN single point in VASP, and its Bader charges in critic2, 2 runs (144 atoms): 312 to 349 s each on 16 vCPUs (AMD EPYC).", "r²SCAN single points without a core hole and with each, in VASP, from a semilocal warm-up, 3 runs (144 atoms): 577 to 1,100 s each on 16 vCPUs (AMD EPYC).", "HSE06 single point without a core hole, in VASP, from a semilocal warm-up, 2 runs (144 atoms): 857 to 1,351 s each on 16 vCPUs (AMD EPYC).", "HSE06 single point with a core hole, in VASP, from a semilocal warm-up, 6 runs (144 atoms): 681 to 1,271 s each on 16 vCPUs (AMD EPYC, Intel Xeon).", "PBEsol single points without a core hole and with each, in VASP, from a semilocal warm-up, 3 runs (144 atoms): 239 to 523 s each on 16 vCPUs (AMD EPYC, Intel Xeon).", "PBEsol single point without a core hole, in VASP, from a semilocal warm-up (144 atoms): 140 s on 16 vCPUs (AMD EPYC)."]}